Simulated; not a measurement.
{"step": "CpH* → (Cp)* + H*", "abbreviations": {"CpH": "cyclopentadiene, C5H6", "Cp": "cyclopentadienyl, C5H5"}, "face": "NiSi(111)", "about": "Part of a network of reactions for the thermal atomic layer deposition of NiSi on itself. The slab was cut from the crystal at rev-vdW-DF2's lattice (a = 5.156, b = 3.364, c = 5.600 Å), and is 8.2 Å thick, with its lowest 57% of atoms held and Ni and Si outermost. In rev-vdW-DF2 it had the lowest surface energy, by only 1 to 3%, of 39 endings of 9 low-index faces that aren't polar, each in its smallest cell, at chemical potentials midway between those of the film's equilibria with its two neighbouring solids. In rev-vdW-DF2's tests of this slab with Cl, CO and an adatom, a finer k-mesh than the energies' moved an energy of adsorption by up to 0.01 eV (0.8%), a wider cell (where the site was the same) by 0.009 eV (0.7%), and more held layers by 0.03 eV (2.3%), where the percentages are of those energies' mean size.", "method": "Plane-wave PAW DFT in our DFT code. rev-vdW-DF2 made the structures and vibrations, from starts that learned potentials proposed, and r²SCAN+rVV10, optB88-vdW and RPBE are single points on those structures. optB88-vdW is close kin to rev-vdW-DF2, so their agreement shows little, and RPBE has no dispersion, so it binds large fragments too weakly. A star marks what is adsorbed. Each fragment is alone in its cell on a clean face, where a film that grows is crowded and rough. Energies are electronic, with no zero-point energy unless they say so. The slab is Ni42Si48, with its lowest 51 atoms held, in a cell of 1.16 nm² by 25 Å, with a dipole correction. Its k-mesh is 2×2 shifted for structures and 3×3 shifted for energies, which are extrapolated from a Gaussian smearing of 0.2 eV. Each energy had a search for lower electronic states. rev-vdW-DF2's also tested for a magnet, and the other methods have spin only where it found one. Wavenumbers are with the slab held still, so by the reduced mass the stretch of a bond to one of its atoms is too low, by up to about half where that atom is much the lighter. Reactants and products are each at their lowest found, and apart, from runs that aren't among those timed here. Free molecules and solids were relaxed in rev-vdW-DF2 too, in cells and meshes of their own, and each method has one cutoff for them and the slab. Atoms count as bonded within 1.22 times the sum of their covalent radii plus 0.1 Å, and hollows of different stacking aren't told apart.", "search": "The learned potential PET-MAD began 18 scans and 40 guesses with the bonds half made, and refined the lowest, which it also tried at 24 other places. Another learned potential climbed from 32 copies of the lowest tops. DFT tried 3 of the lowest paths, and a lower one may exist. Moves between sites and conformers are taken to be faster than the step. One calculator jumped between all these structures, which is the likely cause of any warning on its trajectory's energy.", "known_errors": ["Against 15 barriers of small molecules on Ru, Rh, Ir and NiAl, derived from measurements (three are those of functionals that match molecular beams, one of them RPBE), the mean absolute error was 0.41 eV (46% of the mean size) in rev-vdW-DF2, 0.50 (55%) in r²SCAN+rVV10, 0.35 (39%) in optB88-vdW and 0.16 (18%) in RPBE. On average rev-vdW-DF2 put the 7 from the gas 0.56 eV (77%) too low, the 5 splittings on the surface 0.29 eV (31%) too low and the 3 recombinations 0.28 eV (22%) too high. In rev-vdW-DF2, 29 differences between them of over 0.2 eV (0.87 on average) were 58% off, and 86% had the right sign. So rev-vdW-DF2 missed our pass mark (0.2 eV and 25%, with differences under 50% off and 85% right in sign). RPBE met it. Trends between faces are barely tested. No measured case had a halogen, a precursor or a large ligand, or was on Mo or a silicide.", "A random 162 steps were searched again on PET-MAD alone, about three times as hard and from another seed. In rev-vdW-DF2 its top was over 0.1 eV lower (about 14% of a typical barrier) in 24, and that much higher in 11. Only 10 of the lower ones were converged saddles that lead to the products, and those were at most 0.5 eV lower.", "As a test of the program alone, VASP made r²SCAN+rVV10 single points on the same structures for 1099 steps of smaller fragments without spin. Its barriers differed from our DFT code's by a mean 0.004 eV (0.6% of their mean size), and by at most 0.03."], "outcome": "The top is a saddle that was converged on DFT's forces, with a negative curvature along its mode. DFT relaxations from its two sides gave the structures before and after it. Those could stop at 0.05 eV/Å, so either may be a shelf and no true minimum.", "top_above_the_reactants_eV": {"rev-vdW-DF2": 0.87, "r²SCAN+rVV10": 0.92, "optB88-vdW": 0.87, "RPBE": 0.86, "range": "0.06 eV, 7% of their mean size (0.05 eV without RPBE)"}, "top_above_the_free_molecule_eV": {"rev-vdW-DF2": -1.11, "r²SCAN+rVV10": -1.38, "optB88-vdW": -1.03, "RPBE": 0.09, "range": "1.47 eV, 163% of their mean size (0.35 eV without RPBE)", "signs": "differ, but only by RPBE's"}, "reaction_energy_eV": {"rev-vdW-DF2": -0.35, "r²SCAN+rVV10": -0.45, "optB88-vdW": -0.37, "RPBE": -0.32, "range": "0.13 eV, 35% of their mean size (0.10 eV without RPBE)", "signs": "agree"}, "rates": {"about": "By transition-state theory, at kT/h over the highest in free energy of the top and the two sides, with no tunnelling, diffusion or count of equivalent paths. Where two fragments meet, a constant is per site, and is to be multiplied by both coverages. The adsorbate's atoms vibrate harmonically on a rigid slab, with imaginary modes and those under 50 cm⁻¹ raised to that, which understates the entropy of what is loosely bound.", "°C": [200, 300, 400], "forward": {"rev-vdW-DF2_zero_point_change_to_the_top_eV": -0.16, "rev-vdW-DF2_prefactor_over_the_top_at_300_°C_per_s": "1.2e+13", "log10_rate_constant_per_s": {"rev-vdW-DF2": [5.5, 6.9, 7.9], "r²SCAN+rVV10": [4.9, 6.4, 7.5], "optB88-vdW": [5.5, 6.9, 7.9], "RPBE": [5.6, 6.9, 7.9], "range": [0.7, 0.5, 0.4], "range_without_RPBE": [0.6, 0.5, 0.4]}}, "backward": {"rev-vdW-DF2_zero_point_change_to_the_top_eV": -0.06, "rev-vdW-DF2_prefactor_over_the_top_at_300_°C_per_s": "6.0e+12", "log10_rate_constant_per_s": {"rev-vdW-DF2": [0.4, 2.6, 4.1], "r²SCAN+rVV10": [-1.3, 1.2, 3.0], "optB88-vdW": [0.2, 2.4, 4.0], "RPBE": [0.8, 2.9, 4.4], "range": [2.1, 1.7, 1.4], "range_without_RPBE": [1.7, 1.4, 1.1]}}, "from_the_gas": {"about": "Of an ideal gas that is trapped at every collision, and then either leaves or takes this step, on 15 sites a nm².", "collisions_per_site_and_s_at_10_Pa": [9900.0, 9000.0, 8300.0], "log10_chance_per_collision": {"rev-vdW-DF2": [0.0, 0.0, 0.0], "r²SCAN+rVV10": [0.0, 0.0, 0.0], "optB88-vdW": [0.0, 0.0, 0.0], "RPBE": [-5.8, -5.7, -5.7], "range": [5.8, 5.7, 5.7], "range_without_RPBE": [0.0, 0.0, 0.0]}}}, "in_rev-vdW-DF2": {"apart": {"CpH*": "C to 1 Si (×3); C to 1 Ni", "(Cp)*": "C to 1 Si (×3)", "H*": "H to 1 Si"}, "along_the_path": {"before": {"eV_against_the_top_on_the_structures_mesh": -0.7, "parting_C7–H9_Å": 1.1, "bonded": "C to 1 Si (×2)"}, "top": {"eV_against_the_top_on_the_structures_mesh": 0.0, "parting_C7–H9_Å": 1.46, "bonded": "C to 1 Si (×3); H to 1 Ni"}, "after": {"eV_against_the_top_on_the_structures_mesh": -0.25, "parting_C7–H9_Å": 2.27, "bonded": "C to 1 Si (×3); H to 1 Ni"}}, "at_the_top": {"bonds_to_the_slab_Å": {"C1–Si(s)": [2.04], "C3–Si(s)": [1.93], "C5–Si(s)": [1.95], "H9–Ni(s)": [1.66]}, "own_bonds_Å": {"C1–C3": 1.55, "C3–C5": 1.56, "C5–C7": 1.53, "C1–C10": 1.45, "C7–C10": 1.39}, "bader_charge_e": -1.57, "bader_charges_e": {"C1": -0.47, "C3": -0.59, "C5": -0.58, "C7": -0.05, "C10": -0.02}, "work_function_eV": {"clean": 4.92, "with_it": 4.29}, "d_band_centre_of_the_bonded_atoms_when_clean_eV": -2.02, "largest_move_of_a_slab_atom_Å": 0.38, "wavenumbers_cm-1": "629i 154 188 247 298 392 444 580 629 689 714 787 844 865 882 949 965 999 1008 1018 1048 1078 1150 1168 1212 1230 1307 1455 2914 2983 3002 3072 3093", "structure_Å": "C1 0.00 0.00 1.82; H2 -0.11 1.05 2.12; C3 -1.32 -0.75 1.50; H4 -2.07 -0.49 2.27; C5 -0.90 -2.25 1.60; H6 -1.69 -2.88 2.06; C7 0.40 -2.21 2.41; H8 0.73 -3.07 3.00; H9 1.35 -2.37 1.32; C10 0.70 -0.89 2.73; H11 1.54 -0.58 3.35; Si(s) 1.00 0.07 0.05; Si(s) -2.14 -0.42 -0.22; Si(s) -0.43 -2.87 -0.18; Ni(s) 1.76 -2.21 -0.29"}}, "notes": ["No barrier was sought between the gas and its adsorbed state."], "run_times": ["a search for a fragment's poses with the learned potential PET-MAD (101 atoms): 741 s on 16 vCPUs (AMD EPYC).", "a search for a step's saddles with the learned potential PET-MAD (101 atoms): 653 s on 16 vCPUs (AMD EPYC).", "rev-vdW-DF2 search for a saddle and its ends in our DFT code, with the learned potential PET-MAD choosing the steps, 2 runs (101 atoms): 588 to 642 s each on 16 vCPUs (AMD EPYC).", "rev-vdW-DF2 relaxation of a slab in our DFT code (90 atoms): 40 s on 16 vCPUs (AMD EPYC).", "rev-vdW-DF2 single point on a slab in our DFT code, with a search for lower electronic states, 3 runs (90 to 101 atoms): 27 to 372 s each on 16 vCPUs (AMD EPYC).", "r²SCAN+rVV10 single point on a slab in our DFT code, with a search for lower electronic states, 2 runs (90 to 101 atoms): 126 to 267 s each on 16 vCPUs (AMD EPYC).", "optB88-vdW single point on a slab in our DFT code, with a search for lower electronic states, 2 runs (90 to 101 atoms): 44 to 75 s each on 16 vCPUs (AMD EPYC).", "RPBE single point on a slab in our DFT code, with a search for lower electronic states, 2 runs (90 to 101 atoms): 29 to 65 s each on 16 vCPUs (AMD EPYC, Intel Xeon).", "searches for saddles and their ends with a learned potential, and not DFT (101 atoms): 40 s on one shared H100.", "rev-vdW-DF2 force constants of an adsorbate by finite differences in our DFT code, 2 runs (101 atoms): 521 to 565 s each on 16 vCPUs (AMD EPYC)."]}